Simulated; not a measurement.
{"formula": "BaAuAlSn2", "space_group": "I4mm", "property": "plasma frequency and Fermi velocity", "method": {"name": "r²SCAN", "program": "The DFT code and BoltzTraP2 26.3.1", "known_error": "In our tests on 28 metals, its plasma frequencies missed the measured ones by 13% in the median and were mostly too high, most of all in the magnets Fe and FeSn, at 1.7 and 2.6 times the measured."}, "notes": ["BoltzTraP2 interpolated the bands from 380 irreducible k-points. The sums over the Fermi surface are at 300 K, without spin–orbit coupling. The plasma frequency is Drude's, unscreened. All electrons are taken to have one mean free path λ, which isn't calculated. Correlations that make electrons heavier are left out."], "structure": {"cell": {"a": 4.838, "c": 11.248}, "sites": [["Ba", "2a", 0, 0, 0], ["Au", "2a", 0, 0, 0.3876], ["Al", "2a", 0, 0, 0.6099], ["Sn", "4b", 0, 0.5, 0.2508]], "relaxed_in": "r²SCAN", "starting_structure": "a calculated one from the Open Quantum Materials Database"}, "values": {"plasma_frequency_eV": 5.1, "rms_fermi_velocity_1e5_m_per_s": 8.84, "resistivity_times_mean_free_path_1e-16_ohm_m2": 17.7, "lowest_plasma_frequency_eV": 3.71, "highest_plasma_frequency_eV": 5.67, "resistivity_times_mean_free_path_along_best_axis_1e-16_ohm_m2": 14.8, "resistivity_times_mean_free_path_along_worst_axis_1e-16_ohm_m2": 29.2}, "ground_state": {"method": "r²SCAN", "program": "dft", "energy_above_hull_meV_per_atom": 51, "magnetic_order": "none"}, "notes_on_the_results": {"notes": ["The plasma frequency is 5.67 eV in the ab plane and 3.71 along c, with a root mean square of 5.10. On their own k-mesh, these sums have 0.34 states per eV and atom at the Fermi level.", "The resistivity times λ is 14.8 × 10⁻¹⁶ Ω m² in the ab plane and 29.2 along c, with a harmonic mean of 17.7."]}, "run_times": {"this_property": ["r²SCAN single point with band energies, 4 runs (5 atoms, 400 k-points): from 16 s (bands at 66 k-points) to 50 s (bands at 320 k-points) on 4 vCPUs (AMD EPYC), summing to 2.2 min.", "r²SCAN single point with band energies (5 atoms, 400 k-points, bands at 380 k-points): 10 s on 16 vCPUs (AMD EPYC).", "BoltzTraP2, band interpolation and Boltzmann transport, 3 runs (5 atoms, 3 bands): from 7 s (66 irreducible k-points) to 8 s (380 irreducible k-points) on 4 vCPUs (AMD EPYC), summing to 22 s.", "Together these used 13 vCPU-minutes."]}}